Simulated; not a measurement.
{"formula": "Li3Cd2RuO6", "space_group": "C2/m", "property": "effective masses", "method": {"name": "r²SCAN without spin–orbit coupling or phonons, as the bare bands' conductivity masses, averaged over each edge's carriers at 300 K", "program": "The DFT code and BoltzTraP2 26.3.1", "known_error": "We have no test on magnets or on bands as narrow as its holes', whose masses depend strongly on the functional, and whose real carriers often hop as small polarons."}, "notes": ["A carrier's mass is the harmonic mean over directions.", "The distance to the next band is the least at one k-point, among the states within 0.1 eV of the edge.", "The masses are averaged over magnetic domains.", "The moments are held in their order, which a real crystal may have lost at 300 K. Another order, even of nearly the same energy, can halve or double a heavy mass.", "Values are capped at 50 mₑ. A heavier mass is only rough, and the interpolation's noise can make it far too light.", "The remaining notes are on the crystal's structure and ground state.", "r²SCAN can choose the wrong magnetic order, or give one to a crystal that really has none."], "caution": "Some of these results are doubtful; see the notes after them.", "structure": {"cell": {"a": 5.458, "b": 9.835, "c": 5.158, "beta": 108.98}, "sites": [["Li", "2a", 0, 0, 0], ["Li", "4g", 0, 0.3681, 0], ["Cd", "4h", 0, 0.1713, 0.5], ["Ru", "2d", 0, 0.5, 0.5], ["O", "4i", 0.2757, 0, 0.7316], ["O", "8j", 0.2152, 0.3593, 0.7412]], "relaxed_in": "r²SCAN", "starting_structure": "a calculated one from the Alexandria database"}, "values": {"electron_mass_mₑ": 2.6, "electron_masses_by_direction_mₑ": {"along b": 1.1, "along a": 3.6, "normal to the ab plane": "over 50"}, "electron_density_of_states_mass_mₑ": 7.5, "effective_density_of_conduction_states_at_300_K_per_cm3": 5.2e+20, "distance_to_the_next_conduction_band_of_its_spin_eV": 0.12, "hole_mass_mₑ": 4.3, "hole_masses_by_direction_mₑ": {"along b": 2.3, "at 13° from a": 5.3, "at 13° from the normal to the ab plane": 16}, "hole_density_of_states_mass_mₑ": 6.2, "effective_density_of_valence_states_at_300_K_per_cm3": 3.9e+20, "distance_to_the_next_valence_band_of_its_spin_eV": 0.14}, "ground_state": {"method": "r²SCAN", "program": "dft", "energy_above_hull_meV_per_atom": 69, "magnetic_order": "antiferromagnetic"}, "notes_on_the_results": {"notes": ["Electrons: 1.14 mₑ along b, 3.60 along a and 58 normal to the ab plane, with a harmonic mean of 2.55. Their density-of-states mass, with all bands and valleys, is 7.53 mₑ. At the edge's own wavevector, the next band of its spin lies 0.27 eV higher. Among the states within 0.1 eV of the edge, that vertical distance falls to about 0.12 eV.", "The gap of these bands, 1.31 eV, is well under HSE06's, 2.51, so their edges may be other states than the real ones, or have other shapes.", "The magnetic cell is twice as large as the crystal's primitive cell. That folds the bands, so the next band can be the same one, brought from another wavevector.", "The remaining notes are on the crystal's structure and ground state.", "A non-collinear magnetic order, of which none was calculated, is likely to be lower.", "Without a U, the gap in r²SCAN of a compound with moments on an open d shell can be several times too narrow.", "The ground state leaves out spin–orbit coupling, which is strong on Ru, and can change or remove the moments, and with them the order and any gap."]}, "run_times": {"this_property": ["r²SCAN single point with band energies, 5 runs (24 atoms, 160 k-points, spin-polarised): from 57 s (bands at 114 k-points) to 1.7 min (bands at 320 k-points) on 16 vCPUs (Intel Xeon), summing to 7.1 min.", "BoltzTraP2, band interpolation and Boltzmann transport (24 atoms, 14 bands, 654 irreducible k-points): 13 s on 4 vCPUs (Intel Xeon).", "Together these used 1.9 vCPU-hours."]}}